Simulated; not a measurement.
{"material": "amorphous B₅₅C₂₈H₁₇ at 2.052 g/cm³", "nominal_atomic_percent": {"B": 55.0, "C": 28.0, "H": 17.0}, "how_its_cells_were_made": "Learned potentials (NEPs) cooled 6 melts of about 112 atoms (starting temperature 3000 to 3300 K) at 26 to 450 K/ps, at the stated density. Of several coolings of each, the amorphous one of lowest energy was annealed by the learned potential PET-MAD. The amorphous ones were 6 from NEP89. VASP, in r²SCAN+rVV10 without spin, then relaxed each glass's atoms at 0 K. Springs hindered gas molecules from forming while it was hot. The density is an input. So fast a quench leaves far more dangling bonds than a real film has, and the composition may really crystallise or unmix.", "cell": "Number 4 of 6. One cell's values scatter about the glass's.", "atoms_in_the_cell": {"B": 61, "C": 31, "H": 19}, "structure": {"method": "A learned potential's quench, last relaxed in r²SCAN+rVV10 by our DFT code.", "cubic_cell_side_angstrom": 9.474, "positions_angstrom": {"B": [[1.04, 5.35, 0.29], [7.79, 2.02, 3.99], [8.06, 4.58, 0.29], [3.57, 3.02, 5.25], [7.28, 6.3, 1.96], [2.27, 5.95, 4.44], [2.49, 1.7, 5.82], [7.0, 9.43, 6.22], [6.02, 8.78, 4.89], [2.95, 0.39, 7.0], [8.9, 2.23, 2.6], [7.55, 0.2, 4.59], [0.29, 5.06, 7.6], [3.55, 3.43, 8.02], [7.88, 3.49, 4.99], [3.83, 4.36, 6.38], [6.73, 4.82, 2.86], [5.15, 3.99, 5.12], [7.26, 8.2, 3.77], [3.55, 1.32, 8.58], [4.81, 0.48, 3.14], [2.14, 2.73, 0.48], [1.14, 0.03, 3.95], [2.53, 4.02, 3.77], [4.21, 0.83, 5.8], [2.22, 4.82, 5.68], [6.14, 2.6, 7.7], [3.94, 4.0, 1.14], [0.99, 3.3, 3.71], [5.27, 1.05, 8.71], [7.85, 3.61, 3.22], [8.64, 2.05, 5.62], [5.11, 4.74, 3.5], [4.09, 1.11, 1.58], [6.22, 5.46, 4.56], [4.69, 6.55, 8.3], [6.01, 4.58, 0.13], [2.09, 7.37, 8.27], [7.33, 6.2, 8.4], [4.95, 7.94, 7.25], [5.49, 2.18, 1.48], [0.94, 1.84, 4.97], [3.39, 7.09, 7.03], [5.89, 1.14, 6.87], [7.6, 3.4, 8.45], [9.4, 3.89, 2.52], [6.49, 7.08, 4.87], [7.74, 6.42, 3.69], [9.16, 1.07, 4.14], [8.9, 8.83, 4.15], [6.75, 4.57, 7.23], [2.19, 1.82, 7.5], [3.16, 5.8, 3.03], [7.73, 7.81, 2.24], [9.13, 4.43, 4.1], [8.42, 8.89, 9.45], [2.4, 3.3, 6.68], [4.28, 3.18, 3.66], [7.64, 1.49, 6.94], [0.21, 3.44, 5.41], [4.61, 0.14, 7.44]], "C": [[4.58, 9.34, 4.56], [1.05, 4.25, 6.5], [6.78, 5.2, 1.24], [7.61, 8.13, 6.95], [2.93, 4.01, 9.35], [8.93, 8.3, 1.34], [5.91, 5.53, 8.3], [3.3, 5.94, 5.94], [2.54, 5.37, 9.44], [3.77, 4.42, 2.63], [0.86, 6.71, 4.32], [0.05, 4.34, 0.97], [4.84, 2.63, 8.59], [8.26, 4.89, 8.05], [8.05, 1.85, 8.41], [4.8, 1.97, 2.84], [0.59, 2.93, 0.48], [9.29, 1.73, 1.08], [8.48, 1.02, 9.43], [9.17, 5.96, 4.1], [2.27, 8.42, 7.16], [5.16, 9.27, 1.74], [2.87, 1.34, 0.58], [0.77, 6.48, 8.37], [6.25, 7.88, 6.28], [5.15, 3.32, 0.45], [0.69, 8.12, 4.37], [7.62, 7.87, 8.44], [6.63, 4.26, 5.66], [5.56, 0.81, 0.77], [3.22, 6.49, 8.82]], "H": [[6.65, 8.24, 8.83], [1.92, 0.35, 3.11], [1.39, 8.35, 6.51], [3.89, 8.49, 4.52], [4.46, 4.53, 7.43], [5.18, 7.75, 8.53], [1.12, 1.68, 7.95], [0.4, 6.64, 9.46], [8.48, 7.73, 6.43], [0.43, 2.93, 8.87], [3.05, 6.59, 2.14], [0.06, 9.03, 1.87], [4.12, 6.14, 5.27], [2.13, 0.53, 0.65], [4.9, 8.25, 1.45], [9.37, 7.03, 8.04], [6.79, 1.27, 3.84], [0.6, 1.01, 1.32], [0.09, 7.41, 1.27]]}}, "density": {"method": "It's an input.", "g_per_cm3": 2.05}, "pressure": {"method": "The static pressure at that density, in r²SCAN+rVV10 by our DFT code.", "known_error": "It was within 1.5 GPa of VASP's in 19 films. It depends on the quench, and isn't a prediction of a deposited film's stress.", "gpa": -0.4}, "thermal_conductivity": {"method": "Calculated by the harmonic theory of Allen and Feldman, in r²SCAN+rVV10 without spin, by our plane-wave PAW DFT code. That relaxed the cell's atoms again at its volume, to 0.003 eV/Å, and found its force constants by perturbation theory, at 500 eV and the k-point (¼, ¼, ¼). They were interpolated to 4×4×4 wavevectors. The long-ranged forces of the Born charges are left out in this cell, where the filled and empty levels at that k-point, which may be a defect's, lie within 0.5 eV, and the levels there are smeared by 0.05 eV. A mode's diffusivity sums its couplings to the others by the heat flux, and we gave that sum's delta function a Gaussian's standard deviation of 2.2 meV, which is four spacings of the lower half of the modes. The modes have Bose–Einstein statistics, and the structure is frozen at every temperature. Anharmonicity, the long free paths of sound waves, any electrons' heat and a film's interfaces are left out.", "known_error": "It failed its check, and can read far too low. For 17 films of silicon nitride, silicon and carbon at room temperature, it gave a median 0.7 of the measured value, and 0.4 to 1.0 for eight in ten. It told them apart no better than one constant does. Hydrogenated silicon came out at a third of the measured value, and a bulk diamond-like carbon at under a tenth. Three carbon films read 0.8 to 1.5 at room temperature, and 0.4 to 0.9 at 100 K.", "cautions": ["Some of these results are doubtful; see the notes after them."], "at_300_k_w_per_m_k": 1.34, "along_x_y_and_z_at_300_k_w_per_m_k": [1.24, 1.42, 1.35], "by_temperature_w_per_m_k": {"100 K": 0.422, "150 K": 0.712, "200 K": 0.966, "250 K": 1.17, "300 K": 1.34, "400 K": 1.56, "500 K": 1.7, "600 K": 1.79}, "notes_on_the_results": {"cautions": ["In this cell, halving or doubling the Gaussian changes the value at 100 K by 24%."]}}, "run_times": ["r²SCAN+rVV10 relaxation, perturbation theory and Allen–Feldman sums in our DFT code (111 atoms): 321 s on 16 vCPUs (AMD EPYC)."]}